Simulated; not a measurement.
{"material": "ZrCu₅ on ZnTe(001)", "family": "metallic compounds on III–V and II–VI semiconductors", "design": {"semiconductor": "ZnTe", "face": "(001)", "contact": "ZrCu5"}, "name": "ZrCu₅ on ZnTe(001)", "semiconductor": "ZnTe", "semiconductor_face": "(001)", "contact": "ZrCu5", "contact_structure": "relaxed from COD 1524372", "contact_space_group": "F-43m", "spin": "none, so any magnetic order is left out", "terminating_element": null, "segregated_element": null, "method": "Periodic cells of alternating semiconductor and contact, each with two interfaces and its own orientation of the contact, which takes the strain. The learned potential PET-MAD chose each cell's endings and arrangement. Our DFT code then relaxed all but the semiconductor's middle in r²SCAN (PAW, 480 eV). A barrier joins r²SCAN's Fermi level to the bulk's HSE06 band edges through the electrostatic potential in that middle, with spin–orbit coupling in the valence edge. It and the interface energy are means of the cell's two interfaces. The interface energy is against the bulk semiconductor and the strained contact, whose strain energy is the learned potential's, at the chemical potentials given, which are in the middle of any range that is left free, and against the pure element for any added atoms. That with no reservoir has each cell at the potentials that favour it least, of those that the two crystals allow. A relaxation has settled once its forces are under 0.12 eV/Å and the next step promises under 0.03 eV, or once they are under 0.35 eV/Å and two steps have gained under 0.03 eV.", "check_against_measurements": {"summary": "This method failed its comparison with measurements on such contacts. Against 47 published barriers of cleanly laid contacts on III–V crystals, nearly all pure metals and two on an antimony-covered face, it was 0.30 eV off (root mean square), and 0.19 eV too low on average. The difference between two contacts on one crystal was 0.22 eV off, which is worse than the 0.17 eV of predicting none, though the difference between two semiconductors under one metal did beat that. These compounds, the ordered alloys and interface energies are unchecked. So these values are this method's, and aren't known to be a real contact's.", "properties": {}}, "notes": ["every interface is clean and at 0 K; the search lets the outer 3 to 4 Å of each crystal mix, which for a reactive metal can take up most or all of the contact, as that may be only 11 Å thick", "the search is short and can miss the lowest arrangement, and the barriers have no image lowering or band bending", "the k-mesh is shifted to leave out the zone's centre, so states at a band's very edge aren't sampled; a negative barrier means that the Fermi level lies in the band, and its size is rough", "VASP supplied the band edges' small steps from the k-mesh to the true extrema, and the spin–orbit shift", "the comparison with measurements above has no II–VI crystal; in a separate one, electron barriers on ZnS, ZnTe and CdTe were nearly 0.4 eV too low"], "caution": "Some of these results are doubtful; see the notes after them.", "electron_barrier_eV": 1.08, "hole_barrier_eV": 0.88, "hse06_band_gap_eV": 1.96, "interface_energy_J_per_m2": 0.62, "interface_energy_with_no_reservoir_J_per_m2": 1.17, "values_are": "means over the cells", "cells_without_a_result": 0, "barrier_standard_error_eV": 0.44, "barrier_standard_error_is": "from the difference between a cell's two interfaces", "chemical_potentials_against_the_elements_eV": {"Zn": -0.57, "Te": -0.57, "Zr": -0.41, "Cu": -0.08}, "cells": [{"contact_face": "(100)", "contact_strains_percent": [0.2, 0.2], "area_angstrom2": 93.5, "formula": "Cu80Te43Zn34Zr20", "electron_barrier_eV": 1.24, "hole_barrier_eV": 0.72, "interface_energy_J_per_m2": 0.58, "rough_electron_barriers_at_the_semiconductors_upper_and_lower_faces_from_the_field_in_its_middle_eV": [1.86, 0.62], "k_mesh": [4, 4, 1], "largest_force_eV_per_angstrom": 0.049, "relaxation_settled": true, "thickest_mixed_layer_angstrom": 0.0, "contact_atoms": 100, "contact_atoms_over_3.6_angstrom_from_the_semiconductors": 72, "structure_from_the_learned_potential": {"lattice_angstrom": [[4.324, 8.647, 0.0], [-8.647, 4.324, 0.0], [3.565, 2.573, 38.92]], "species": ["Cu", "Cu", "Cu", "Cu", "Cu", "Cu", "Cu", "Cu", "Cu", "Cu", "Cu", "Cu", "Cu", "Cu", "Cu", "Cu", "Cu", "Cu", "Cu", "Cu", "Zr", "Zr", "Zr", "Zr", "Te", "Te", "Te", "Te", "Te", "Te", "Te", "Zn", "Zn", "Zn", "Zn", "Zn", "Te", "Te", "Te", "Te", "Te", "Zn", "Zn", "Zn", "Zn", "Zn", "Te", "Te", "Te", "Te", "Te", "Zn", "Zn", "Zn", "Zn", "Zn", "Te", "Te", "Te", "Te", "Te", "Zn", "Zn", "Zn", "Zn", "Zn", "Te", "Te", "Te", "Te", "Te", "Zn", "Zn", "Zn", "Zn", "Zn", "Te", "Te", "Te", "Te", "Te", "Zn", "Zn", "Zn", "Zn", "Zn", "Te", "Te", "Te", "Te", "Te", "Zn", "Zn", "Zn", "Te", "Te", "Te", "Te", "Te", "Te", "Zn", "Zr", "Zr", "Zr", "Zr", "Cu", "Cu", "Cu", "Cu", "Cu", "Cu", "Cu", "Cu", "Cu", "Cu", "Cu", "Cu", "Cu", "Cu", "Cu", "Cu", "Cu", "Cu", "Cu", "Cu", "Zr", "Zr", "Zr", "Zr", "Cu", "Cu", "Cu", "Cu", "Cu", "Cu", "Cu", "Cu", "Cu", "Cu", "Cu", "Cu", "Cu", "Cu", "Cu", "Cu", "Cu", "Cu", "Cu", "Cu", "Zr", "Zr", "Zr", "Zr", "Cu", "Cu", "Cu", "Cu", "Cu", "Cu", "Cu", "Cu", "Cu", "Cu", "Cu", "Cu", "Cu", "Cu", "Cu", "Cu", "Cu", "Cu", "Cu", "Cu", "Zr", "Zr", "Zr", "Zr"], "cartesian_positions_angstrom": [[-3.472, 6.585, -14.625], [-1.166, 10.834, -14.577], [2.99, 8.538, -14.592], [1.814, 6.376, -14.564], [0.824, 4.191, -14.492], [-2.356, 8.729, -14.472], [-0.174, 2.007, -14.484], [-4.461, 4.378, -14.448], [0.411, 8.618, -13.974], [-6.28, 6.414, -13.915], [-1.732, 4.064, -13.888], [-4.297, 10.707, -13.862], [-8.21, 4.417, -12.862], [-0.027, 5.8, -12.847], [-1.924, 1.529, -12.885], [-3.95, 8.304, -12.767], [-6.208, 9.081, -12.742], [-3.822, 2.921, -12.707], [-1.361, 7.761, -12.486], [-5.779, 4.403, -12.405], [-3.037, 5.667, -12.15], [2.318, 7.425, -12.16], [-2.263, 10.487, -12.129], [0.135, 3.204, -11.925], [-5.669, 6.748, -11.36], [0.342, 9.407, -11.219], [-0.609, 0.744, -10.597], [1.817, 5.409, -10.121], [-2.659, 8.24, -10.124], [-2.066, 4.152, -9.93], [-6.145, 3.575, -9.852], [-4.739, 8.679, -8.557], [-0.446, 8.693, -8.592], [-0.057, 4.496, -8.341], [-4.158, 4.2, -8.294], [-8.175, 4.334, -8.282], [0.012, 10.688, -6.856], [-4.374, 6.483, -6.97], [-4.352, 10.791, -6.924], [0.064, 2.233, -6.916], [-0.022, 6.631, -6.89], [2.162, 6.486, -5.35], [-2.162, 2.162, -5.35], [-2.162, 6.486, -5.35], [-2.162, 10.809, -5.35], [-6.486, 6.486, -5.35], [2.162, 8.647, -3.822], [-2.162, 4.324, -3.822], [-2.162, 8.647, -3.822], [-6.486, 4.324, -3.822], [-6.486, 8.647, -3.822], [-4.324, 8.647, -2.293], [0.0, 0.0, -2.293], [0.0, 4.324, -2.293], [0.0, 8.647, -2.293], [-4.324, 4.324, -2.293], [-4.324, 10.809, -0.764], [0.0, 2.162, -0.764], [0.0, 6.486, -0.764], [0.0, 10.809, -0.764], [-4.324, 6.486, -0.764], [-2.162, 6.486, 0.764], [-2.162, 10.809, 0.764], [-6.486, 6.486, 0.764], [2.162, 6.486, 0.764], [-2.162, 2.162, 0.764], [-2.162, 8.647, 2.293], [-6.486, 4.324, 2.293], [-6.486, 8.647, 2.293], [2.162, 8.647, 2.293], [-2.162, 4.324, 2.293], [0.0, 4.324, 3.822], [0.0, 8.647, 3.822], [-4.324, 4.324, 3.822], [-4.324, 8.647, 3.822], [-8.647, 4.324, 3.822], [0.0, 6.486, 5.35], [0.0, 10.809, 5.35], [-4.324, 6.486, 5.35], [-4.324, 10.809, 5.35], [0.0, 2.162, 5.35], [-6.482, 6.66, 6.835], [2.162, 6.513, 6.923], [-2.141, 2.182, 6.927], [-2.168, 6.449, 6.908], [-2.171, 10.664, 6.873], [-6.549, 4.378, 8.265], [1.89, 4.359, 8.472], [2.021, 8.68, 8.453], [-1.953, 8.568, 8.478], [-1.991, 4.325, 8.497], [-4.365, 8.618, 9.23], [-4.308, 3.935, 9.375], [4.24, 8.531, 9.704], [-3.659, 10.623, 11.136], [-0.294, 2.173, 11.666], [-4.968, 7.125, 11.741], [-4.41, 2.57, 11.677], [1.433, 7.225, 11.799], [-1.755, 6.187, 12.581], [-4.632, 12.435, 12.77], [-5.512, 9.576, 13.234], [-0.544, 8.82, 13.38], [-2.361, 3.488, 13.424], [-6.75, 5.673, 13.439], [-2.806, 10.553, 13.691], [0.557, 5.987, 13.968], [-3.247, 8.004, 13.924], [-4.083, 5.768, 14.066], [-5.163, 3.344, 14.058], [0.482, 3.602, 14.11], [-0.893, 1.367, 14.187], [2.043, 8.078, 14.175], [-3.727, 12.335, 15.143], [-1.587, 5.756, 15.242], [0.831, 10.17, 15.226], [-5.814, 7.721, 15.24], [-3.828, 9.525, 15.666], [2.697, 6.308, 15.777], [-3.607, 4.102, 15.806], [-5.762, 5.125, 15.838], [-1.649, 8.459, 15.847], [0.536, 7.452, 15.885], [0.726, 1.942, 15.887], [-1.403, 3.07, 15.89], [-1.567, 11.084, 16.553], [2.798, 8.997, 16.732], [-3.701, 6.842, 16.768], [0.674, 4.712, 16.636], [-4.244, 11.125, 17.483], [0.04, 9.024, 17.554], [-6.359, 6.776, 17.592], [-2.064, 4.671, 17.564], [-5.308, 9.006, 17.519], [-1.01, 6.864, 17.582], [-7.434, 4.634, 17.548], [-3.13, 2.535, 17.568], [-4.775, 4.618, 18.374], [-0.416, 2.534, 18.401], [-2.622, 9.011, 18.396], [1.702, 6.839, 18.407], [-4.761, 7.384, 19.286], [-0.424, 5.218, 19.259], [-2.611, 11.656, 19.243], [1.713, 9.528, 19.265], [-2.62, 6.284, 19.292], [1.714, 4.14, 19.246], [-0.464, 10.635, 19.255], [3.869, 8.435, 19.257], [-0.454, 7.934, 20.114], [-4.766, 10.071, 20.104], [-2.6, 3.601, 20.116], [-6.943, 5.73, 20.108], [-3.152, 7.891, 20.967], [1.178, 5.756, 20.94], [-5.316, 3.574, 20.943], [-1.006, 1.419, 20.941], [-4.238, 5.754, 20.965], [0.109, 3.595, 20.938], [-2.071, 10.08, 20.962], [2.26, 7.93, 20.967], [0.626, 10.11, 21.8], [-3.743, 12.234, 21.835], [-1.503, 5.764, 21.801], [-5.812, 7.88, 21.825], [-3.678, 4.141, 22.689], [0.628, 1.945, 22.63], [-1.527, 8.434, 22.678], [2.822, 6.276, 22.662], [-1.541, 3.066, 22.658], [-5.893, 5.178, 22.646], [0.635, 7.398, 22.686], [-3.708, 9.514, 22.671], [0.688, 4.702, 23.467], [-3.637, 6.752, 23.581], [2.71, 9.024, 23.592], [-1.556, 11.184, 23.518]]}, "structure_relaxed_in_r2scan": {"lattice_angstrom": [[4.324, 8.647, 0.0], [-8.647, 4.324, 0.0], [3.565, 2.563, 38.943]], "species": ["Cu", "Cu", "Cu", "Cu", "Cu", "Cu", "Cu", "Cu", "Cu", "Cu", "Cu", "Cu", "Cu", "Cu", "Cu", "Cu", "Cu", "Cu", "Cu", "Cu", "Zr", "Zr", "Zr", "Zr", "Te", "Te", "Te", "Te", "Te", "Te", "Te", "Zn", "Zn", "Zn", "Zn", "Zn", "Te", "Te", "Te", "Te", "Te", "Zn", "Zn", "Zn", "Zn", "Zn", "Te", "Te", "Te", "Te", "Te", "Zn", "Zn", "Zn", "Zn", "Zn", "Te", "Te", "Te", "Te", "Te", "Zn", "Zn", "Zn", "Zn", "Zn", "Te", "Te", "Te", "Te", "Te", "Zn", "Zn", "Zn", "Zn", "Zn", "Te", "Te", "Te", "Te", "Te", "Zn", "Zn", "Zn", "Zn", "Zn", "Te", "Te", "Te", "Te", "Te", "Zn", "Zn", "Zn", "Te", "Te", "Te", "Te", "Te", "Te", "Zn", "Zr", "Zr", "Zr", "Zr", "Cu", "Cu", "Cu", "Cu", "Cu", "Cu", "Cu", "Cu", "Cu", "Cu", "Cu", "Cu", "Cu", "Cu", "Cu", "Cu", "Cu", "Cu", "Cu", "Cu", "Zr", "Zr", "Zr", "Zr", "Cu", "Cu", "Cu", "Cu", "Cu", "Cu", "Cu", "Cu", "Cu", "Cu", "Cu", "Cu", "Cu", "Cu", "Cu", "Cu", "Cu", "Cu", "Cu", "Cu", "Zr", "Zr", "Zr", "Zr", "Cu", "Cu", "Cu", "Cu", "Cu", "Cu", "Cu", "Cu", "Cu", "Cu", "Cu", "Cu", "Cu", "Cu", "Cu", "Cu", "Cu", "Cu", "Cu", "Cu", "Zr", "Zr", "Zr", "Zr"], "cartesian_positions_angstrom": [[-3.454, 6.607, -14.626], [-1.196, 10.884, -14.528], [2.977, 8.539, -14.583], [1.813, 6.367, -14.582], [0.831, 4.194, -14.509], [-2.365, 8.75, -14.464], [-0.193, 2.007, -14.498], [-4.468, 4.408, -14.469], [0.413, 8.596, -13.975], [-6.28, 6.438, -13.909], [-1.739, 4.083, -13.916], [-4.316, 10.709, -13.871], [-8.235, 4.411, -12.855], [-0.024, 5.81, -12.866], [-1.947, 1.515, -12.885], [-3.985, 8.282, -12.778], [-6.237, 9.048, -12.717], [-3.82, 2.927, -12.745], [-1.376, 7.756, -12.498], [-5.808, 4.333, -12.472], [-2.999, 5.654, -12.158], [2.313, 7.38, -12.174], [-2.334, 10.427, -12.113], [0.109, 3.195, -11.99], [-5.679, 6.661, -11.375], [0.32, 9.423, -11.251], [-0.646, 0.767, -10.597], [1.882, 5.343, -10.08], [-2.645, 8.178, -10.105], [-2.088, 4.144, -9.923], [-6.162, 3.56, -9.87], [-4.704, 8.708, -8.536], [-0.476, 8.685, -8.574], [-0.056, 4.49, -8.352], [-4.183, 4.232, -8.291], [-8.176, 4.332, -8.302], [0.015, 10.693, -6.863], [-4.377, 6.504, -6.951], [-4.339, 10.805, -6.908], [0.062, 2.233, -6.921], [-0.018, 6.627, -6.886], [2.162, 6.486, -5.35], [-2.162, 2.162, -5.35], [-2.162, 6.486, -5.35], [-2.162, 10.809, -5.35], [-6.486, 6.486, -5.35], [2.162, 8.647, -3.822], [-2.162, 4.324, -3.822], [-2.162, 8.647, -3.822], [-6.486, 4.324, -3.822], [-6.486, 8.647, -3.822], [-4.324, 8.647, -2.293], [0.0, 0.0, -2.293], [0.0, 4.324, -2.293], [0.0, 8.647, -2.293], [-4.324, 4.324, -2.293], [-4.324, 10.809, -0.764], [0.0, 2.162, -0.764], [0.0, 6.486, -0.764], [0.0, 10.809, -0.764], [-4.324, 6.486, -0.764], [-2.162, 6.486, 0.764], [-2.162, 10.809, 0.764], [-6.486, 6.486, 0.764], [2.162, 6.486, 0.764], [-2.162, 2.162, 0.764], [-2.162, 8.647, 2.293], [-6.486, 4.324, 2.293], [-6.486, 8.647, 2.293], [2.162, 8.647, 2.293], [-2.162, 4.324, 2.293], [0.0, 4.324, 3.822], [0.0, 8.647, 3.822], [-4.324, 4.324, 3.822], [-4.324, 8.647, 3.822], [-8.647, 4.324, 3.822], [0.0, 6.486, 5.35], [0.0, 10.809, 5.35], [-4.324, 6.486, 5.35], [-4.324, 10.809, 5.35], [0.0, 2.162, 5.35], [-6.482, 6.667, 6.844], [2.166, 6.514, 6.924], [-2.137, 2.18, 6.933], [-2.171, 6.436, 6.896], [-2.172, 10.661, 6.874], [-6.56, 4.376, 8.276], [1.912, 4.369, 8.478], [2.032, 8.671, 8.448], [-1.93, 8.555, 8.449], [-1.974, 4.329, 8.485], [-4.334, 8.654, 9.203], [-4.3, 3.969, 9.356], [4.241, 8.509, 9.744], [-3.629, 10.568, 11.176], [-0.302, 2.167, 11.66], [-4.953, 7.077, 11.74], [-4.344, 2.53, 11.624], [1.48, 7.198, 11.811], [-1.722, 6.214, 12.579], [-4.546, 12.424, 12.776], [-5.519, 9.515, 13.283], [-0.494, 8.871, 13.343], [-2.382, 3.482, 13.427], [-6.768, 5.77, 13.483], [-2.8, 10.484, 13.761], [0.577, 6.007, 13.982], [-3.229, 7.954, 13.939], [-4.098, 5.729, 14.043], [-5.187, 3.338, 14.012], [0.452, 3.637, 14.161], [-0.882, 1.376, 14.173], [2.095, 8.083, 14.169], [-3.716, 12.333, 15.142], [-1.596, 5.765, 15.225], [0.824, 10.182, 15.216], [-5.831, 7.722, 15.286], [-3.858, 9.49, 15.683], [2.676, 6.306, 15.772], [-3.627, 4.102, 15.798], [-5.769, 5.127, 15.845], [-1.661, 8.468, 15.818], [0.544, 7.486, 15.868], [0.696, 1.945, 15.914], [-1.414, 3.072, 15.889], [-1.554, 11.097, 16.54], [2.805, 9.013, 16.743], [-3.72, 6.823, 16.801], [0.66, 4.724, 16.692], [-4.246, 11.122, 17.476], [0.023, 9.03, 17.55], [-6.381, 6.774, 17.609], [-2.075, 4.672, 17.562], [-5.32, 9.013, 17.537], [-1.018, 6.872, 17.562], [-7.435, 4.625, 17.544], [-3.141, 2.543, 17.568], [-4.782, 4.623, 18.392], [-0.435, 2.52, 18.422], [-2.625, 9.016, 18.366], [1.694, 6.861, 18.411], [-4.776, 7.388, 19.309], [-0.441, 5.228, 19.267], [-2.612, 11.656, 19.243], [1.708, 9.533, 19.269], [-2.628, 6.286, 19.294], [1.7, 4.144, 19.263], [-0.463, 10.636, 19.263], [3.872, 8.444, 19.27], [-0.46, 7.926, 20.118], [-4.775, 10.078, 20.106], [-2.613, 3.6, 20.137], [-6.941, 5.735, 20.113], [-3.148, 7.896, 20.974], [1.169, 5.766, 20.951], [-5.313, 3.581, 20.956], [-1.022, 1.43, 20.966], [-4.238, 5.752, 20.982], [0.086, 3.6, 20.947], [-2.078, 10.082, 20.965], [2.253, 7.932, 20.972], [0.635, 10.106, 21.834], [-3.734, 12.237, 21.828], [-1.517, 5.762, 21.856], [-5.84, 7.909, 21.828], [-3.677, 4.145, 22.72], [0.631, 1.949, 22.637], [-1.534, 8.45, 22.701], [2.824, 6.279, 22.674], [-1.532, 3.093, 22.712], [-5.904, 5.19, 22.66], [0.625, 7.403, 22.698], [-3.721, 9.505, 22.681], [0.687, 4.696, 23.454], [-3.687, 6.767, 23.563], [2.729, 9.002, 23.555], [-1.566, 11.193, 23.481]]}}, {"contact_face": "(100)", "contact_strains_percent": [0.2, 0.2], "area_angstrom2": 93.5, "formula": "Cu80Te41Zn34Zr21", "electron_barrier_eV": 0.91, "hole_barrier_eV": 1.04, "interface_energy_J_per_m2": 0.66, "rough_electron_barriers_at_the_semiconductors_upper_and_lower_faces_from_the_field_in_its_middle_eV": [1.55, 0.28], "k_mesh": [4, 4, 1], "largest_force_eV_per_angstrom": 0.089, "relaxation_settled": true, "thickest_mixed_layer_angstrom": 0.0, "contact_atoms": 101, "contact_atoms_over_3.6_angstrom_from_the_semiconductors": 74, "structure_from_the_learned_potential": {"lattice_angstrom": [[4.324, 8.647, 0.0], [-8.647, 4.324, 0.0], [-2.996, -0.719, 38.546]], "species": ["Cu", "Cu", "Cu", "Cu", "Cu", "Cu", "Cu", "Cu", "Cu", "Cu", "Cu", "Cu", "Cu", "Cu", "Cu", "Cu", "Cu", "Cu", "Cu", "Cu", "Zr", "Zr", "Zr", "Zr", "Te", "Zr", "Te", "Te", "Te", "Te", "Zn", "Zn", "Zn", "Zn", "Zn", "Te", "Te", "Te", "Te", "Te", "Zn", "Zn", "Zn", "Zn", "Zn", "Te", "Te", "Te", "Te", "Te", "Zn", "Zn", "Zn", "Zn", "Zn", "Te", "Te", "Te", "Te", "Te", "Zn", "Zn", "Zn", "Zn", "Zn", "Te", "Te", "Te", "Te", "Te", "Zn", "Zn", "Zn", "Zn", "Zn", "Te", "Te", "Te", "Te", "Te", "Zn", "Zn", "Zn", "Zn", "Zn", "Te", "Te", "Te", "Te", "Te", "Zn", "Zn", "Zn", "Zn", "Te", "Te", "Te", "Te", "Te", "Te", "Zr", "Zr", "Zr", "Zr", "Cu", "Cu", "Cu", "Cu", "Cu", "Cu", "Cu", "Cu", "Cu", "Cu", "Cu", "Cu", "Cu", "Cu", "Cu", "Cu", "Cu", "Cu", "Cu", "Cu", "Zr", "Zr", "Zr", "Zr", "Cu", "Cu", "Cu", "Cu", "Cu", "Cu", "Cu", "Cu", "Cu", "Cu", "Cu", "Cu", "Cu", "Cu", "Cu", "Cu", "Cu", "Cu", "Cu", "Cu", "Zr", "Zr", "Zr", "Zr", "Cu", "Cu", "Cu", "Cu", "Cu", "Cu", "Cu", "Cu", "Cu", "Cu", "Cu", "Cu", "Cu", "Cu", "Cu", "Cu", "Cu", "Cu", "Cu", "Cu", "Zr", "Zr", "Zr", "Zr"], "cartesian_positions_angstrom": [[-3.574, 5.826, -14.368], [0.821, 3.725, -14.274], [-3.44, 11.114, -14.278], [-1.239, 10.184, -14.251], [3.061, 7.948, -14.256], [0.99, 9.186, -14.241], [-1.337, 4.886, -14.232], [-5.735, 6.903, -14.175], [-7.788, 4.96, -13.684], [-5.67, 9.697, -13.632], [-1.011, 7.7, -13.629], [-3.578, 3.206, -13.565], [-2.818, 9.331, -12.54], [1.389, 7.435, -12.529], [-1.443, 1.03, -12.488], [-6.144, 3.173, -12.528], [0.364, 5.277, -12.491], [-5.093, 5.318, -12.483], [-1.38, 3.441, -12.321], [-4.762, 7.866, -12.193], [-2.446, 6.264, -12.014], [1.186, 2.458, -11.894], [-0.07, 9.711, -11.85], [-4.489, 11.543, -11.859], [-6.564, 4.407, -10.15], [0.045, 6.561, -10.144], [2.196, 8.694, -10.06], [-2.289, 8.527, -10.065], [-6.388, 8.799, -10.024], [-2.11, 4.27, -9.922], [-4.381, 4.342, -8.509], [0.07, 4.225, -8.39], [-8.598, 4.32, -8.41], [-0.095, 8.754, -8.375], [-4.377, 8.641, -8.312], [-0.017, 10.863, -6.918], [-4.33, 6.446, -6.909], [-4.324, 10.835, -6.895], [0.011, 2.131, -6.888], [0.015, 6.486, -6.928], [2.162, 6.486, -5.35], [-2.162, 2.162, -5.35], [-2.162, 6.486, -5.35], [-2.162, 10.809, -5.35], [-6.486, 6.486, -5.35], [2.162, 8.647, -3.822], [-2.162, 4.324, -3.822], [-2.162, 8.647, -3.822], [-6.486, 4.324, -3.822], [-6.486, 8.647, -3.822], [-4.324, 8.647, -2.293], [0.0, 0.0, -2.293], [0.0, 4.324, -2.293], [0.0, 8.647, -2.293], [-4.324, 4.324, -2.293], [-4.324, 10.809, -0.764], [0.0, 2.162, -0.764], [0.0, 6.486, -0.764], [0.0, 10.809, -0.764], [-4.324, 6.486, -0.764], [-2.162, 6.486, 0.764], [-2.162, 10.809, 0.764], [-6.486, 6.486, 0.764], [2.162, 6.486, 0.764], [-2.162, 2.162, 0.764], [-2.162, 8.647, 2.293], [-6.486, 4.324, 2.293], [-6.486, 8.647, 2.293], [2.162, 8.647, 2.293], [-2.162, 4.324, 2.293], [0.0, 4.324, 3.822], [0.0, 8.647, 3.822], [-4.324, 4.324, 3.822], [-4.324, 8.647, 3.822], [-8.647, 4.324, 3.822], [0.0, 6.486, 5.35], [0.0, 10.809, 5.35], [-4.324, 6.486, 5.35], [-4.324, 10.809, 5.35], [0.0, 2.162, 5.35], [-6.492, 6.387, 6.907], [2.154, 6.361, 6.894], [-2.159, 2.17, 6.901], [-2.156, 6.487, 6.859], [-2.167, 10.936, 6.868], [-2.08, 4.373, 8.318], [1.948, 4.217, 8.389], [-2.116, 8.702, 8.375], [-6.276, 4.29, 8.521], [2.177, 8.623, 8.468], [-4.445, 8.57, 9.527], [-4.178, 12.689, 9.745], [0.008, 9.052, 9.88], [-2.349, 4.774, 10.827], [-4.721, 10.502, 11.329], [-4.218, 6.57, 11.511], [-3.667, 2.545, 11.6], [0.217, 4.52, 11.625], [-7.908, 5.119, 12.269], [-0.695, 8.048, 12.367], [1.658, 6.551, 13.232], [-5.254, 4.443, 13.285], [-3.356, 8.826, 13.3], [-1.246, 2.638, 13.316], [-3.305, 11.527, 13.882], [1.082, 9.418, 13.908], [-1.065, 10.414, 13.916], [-0.959, 5.315, 13.968], [-5.415, 7.229, 14.026], [3.383, 8.529, 14.036], [-3.176, 6.059, 14.065], [1.193, 4.009, 14.07], [-7.532, 5.76, 15.015], [-1.074, 7.791, 15.087], [-5.299, 9.932, 15.113], [-3.247, 3.527, 15.118], [-5.933, 3.454, 15.704], [1.711, 7.842, 15.712], [-2.68, 9.959, 15.713], [-1.654, 1.414, 15.743], [0.632, 5.706, 15.746], [-4.872, 5.616, 15.756], [-0.506, 3.541, 15.766], [-3.724, 7.775, 15.777], [-2.11, 5.64, 16.582], [0.044, 10.002, 16.639], [-6.43, 7.832, 16.588], [-4.295, 12.132, 16.627], [-2.112, 8.381, 17.459], [-4.329, 4.033, 17.473], [2.209, 6.218, 17.464], [0.007, 1.876, 17.441], [-4.255, 9.428, 17.473], [-6.47, 5.085, 17.441], [0.075, 7.305, 17.441], [-2.118, 2.977, 17.485], [0.042, 4.579, 18.296], [2.197, 8.911, 18.291], [-4.282, 6.734, 18.297], [-2.127, 11.069, 18.29], [-6.982, 6.743, 19.148], [-4.815, 11.064, 19.183], [-2.677, 4.603, 19.176], [-0.486, 8.909, 19.181], [-5.906, 8.891, 19.171], [-8.085, 4.577, 19.168], [-1.571, 6.732, 19.157], [-3.75, 2.416, 19.188], [-5.37, 4.596, 20.026], [-3.182, 8.904, 20.014], [-1.05, 2.415, 20.02], [1.117, 6.729, 19.996], [-5.372, 7.293, 20.864], [-3.201, 11.616, 20.847], [-1.051, 5.114, 20.85], [1.106, 9.448, 20.882], [1.125, 4.005, 20.851], [3.284, 8.361, 20.848], [-3.185, 6.214, 20.861], [-1.017, 10.523, 20.871], [-3.211, 3.514, 21.726], [-1.011, 7.86, 21.746], [-7.554, 5.66, 21.702], [-5.375, 9.936, 21.735], [-1.608, 1.325, 22.6], [0.591, 5.633, 22.542], [-5.865, 3.522, 22.55], [-3.697, 7.877, 22.55], [-0.512, 3.459, 22.574], [1.644, 7.76, 22.529], [-4.823, 5.7, 22.594], [-2.642, 10.007, 22.568], [-4.301, 12.14, 23.385], [-6.481, 7.743, 23.492], [0.071, 10.07, 23.566], [-2.103, 5.684, 23.422]]}, "structure_relaxed_in_r2scan": {"lattice_angstrom": [[4.324, 8.647, 0.0], [-8.647, 4.324, 0.0], [-3.011, -0.725, 38.577]], "species": ["Cu", "Cu", "Cu", "Cu", "Cu", "Cu", "Cu", "Cu", "Cu", "Cu", "Cu", "Cu", "Cu", "Cu", "Cu", "Cu", "Cu", "Cu", "Cu", "Cu", "Zr", "Zr", "Zr", "Zr", "Te", "Zr", "Te", "Te", "Te", "Te", "Zn", "Zn", "Zn", "Zn", "Zn", "Te", "Te", "Te", "Te", "Te", "Zn", "Zn", "Zn", "Zn", "Zn", "Te", "Te", "Te", "Te", "Te", "Zn", "Zn", "Zn", "Zn", "Zn", "Te", "Te", "Te", "Te", "Te", "Zn", "Zn", "Zn", "Zn", "Zn", "Te", "Te", "Te", "Te", "Te", "Zn", "Zn", "Zn", "Zn", "Zn", "Te", "Te", "Te", "Te", "Te", "Zn", "Zn", "Zn", "Zn", "Zn", "Te", "Te", "Te", "Te", "Te", "Zn", "Zn", "Zn", "Zn", "Te", "Te", "Te", "Te", "Te", "Te", "Zr", "Zr", "Zr", "Zr", "Cu", "Cu", "Cu", "Cu", "Cu", "Cu", "Cu", "Cu", "Cu", "Cu", "Cu", "Cu", "Cu", "Cu", "Cu", "Cu", "Cu", "Cu", "Cu", "Cu", "Zr", "Zr", "Zr", "Zr", "Cu", "Cu", "Cu", "Cu", "Cu", "Cu", "Cu", "Cu", "Cu", "Cu", "Cu", "Cu", "Cu", "Cu", "Cu", "Cu", "Cu", "Cu", "Cu", "Cu", "Zr", "Zr", "Zr", "Zr", "Cu", "Cu", "Cu", "Cu", "Cu", "Cu", "Cu", "Cu", "Cu", "Cu", "Cu", "Cu", "Cu", "Cu", "Cu", "Cu", "Cu", "Cu", "Cu", "Cu", "Zr", "Zr", "Zr", "Zr"], "cartesian_positions_angstrom": [[-3.555, 5.838, -14.383], [0.815, 3.719, -14.244], [-3.417, 11.143, -14.302], [-1.247, 10.173, -14.275], [3.066, 7.984, -14.296], [0.997, 9.192, -14.252], [-1.309, 4.904, -14.263], [-5.73, 6.892, -14.186], [-7.771, 4.987, -13.707], [-5.629, 9.719, -13.602], [-1.01, 7.703, -13.641], [-3.549, 3.202, -13.568], [-2.865, 9.398, -12.554], [1.434, 7.457, -12.55], [-1.486, 1.065, -12.509], [-6.093, 3.183, -12.539], [0.387, 5.323, -12.502], [-5.036, 5.316, -12.506], [-1.296, 3.447, -12.38], [-4.716, 7.822, -12.219], [-2.404, 6.24, -12.016], [1.28, 2.428, -11.889], [-0.118, 9.69, -11.899], [-4.448, 11.686, -11.931], [-6.524, 4.407, -10.149], [0.028, 6.62, -10.182], [2.153, 8.711, -10.067], [-2.385, 8.511, -10.13], [-6.439, 8.811, -10.015], [-2.098, 4.239, -9.956], [-4.357, 4.348, -8.506], [0.064, 4.234, -8.37], [-8.589, 4.29, -8.444], [-0.168, 8.741, -8.35], [-4.406, 8.64, -8.316], [-0.022, 10.864, -6.898], [-4.329, 6.451, -6.893], [-4.326, 10.823, -6.875], [0.003, 2.114, -6.883], [0.017, 6.471, -6.875], [2.162, 6.486, -5.35], [-2.162, 2.162, -5.35], [-2.162, 6.486, -5.35], [-2.162, 10.809, -5.35], [-6.486, 6.486, -5.35], [2.162, 8.647, -3.822], [-2.162, 4.324, -3.822], [-2.162, 8.647, -3.822], [-6.486, 4.324, -3.822], [-6.486, 8.647, -3.822], [-4.324, 8.647, -2.293], [0.0, 0.0, -2.293], [0.0, 4.324, -2.293], [0.0, 8.647, -2.293], [-4.324, 4.324, -2.293], [-4.324, 10.809, -0.764], [0.0, 2.162, -0.764], [0.0, 6.486, -0.764], [0.0, 10.809, -0.764], [-4.324, 6.486, -0.764], [-2.162, 6.486, 0.764], [-2.162, 10.809, 0.764], [-6.486, 6.486, 0.764], [2.162, 6.486, 0.764], [-2.162, 2.162, 0.764], [-2.162, 8.647, 2.293], [-6.486, 4.324, 2.293], [-6.486, 8.647, 2.293], [2.162, 8.647, 2.293], [-2.162, 4.324, 2.293], [0.0, 4.324, 3.822], [0.0, 8.647, 3.822], [-4.324, 4.324, 3.822], [-4.324, 8.647, 3.822], [-8.647, 4.324, 3.822], [0.0, 6.486, 5.35], [0.0, 10.809, 5.35], [-4.324, 6.486, 5.35], [-4.324, 10.809, 5.35], [0.0, 2.162, 5.35], [-6.493, 6.382, 6.91], [2.156, 6.357, 6.902], [-2.163, 2.17, 6.908], [-2.162, 6.488, 6.863], [-2.17, 10.936, 6.877], [-2.02, 4.372, 8.307], [1.945, 4.209, 8.366], [-2.117, 8.704, 8.369], [-6.273, 4.292, 8.516], [2.176, 8.631, 8.46], [-4.451, 8.59, 9.524], [-4.179, 12.653, 9.747], [0.016, 9.076, 9.874], [-2.38, 4.775, 10.815], [-4.742, 10.511, 11.32], [-4.209, 6.598, 11.529], [-3.692, 2.568, 11.584], [0.179, 4.545, 11.641], [-7.898, 5.144, 12.277], [-0.668, 8.101, 12.349], [1.651, 6.562, 13.261], [-5.243, 4.442, 13.29], [-3.341, 8.865, 13.304], [-1.282, 2.638, 13.331], [-3.288, 11.544, 13.873], [1.088, 9.398, 13.899], [-1.058, 10.42, 13.92], [-0.963, 5.306, 13.987], [-5.401, 7.251, 14.039], [3.386, 8.532, 14.026], [-3.169, 6.061, 14.076], [1.202, 4.002, 14.074], [-7.521, 5.761, 15.014], [-1.068, 7.782, 15.064], [-5.278, 9.929, 15.109], [-3.257, 3.516, 15.114], [-5.931, 3.457, 15.707], [1.702, 7.849, 15.721], [-2.671, 9.963, 15.714], [-1.638, 1.397, 15.746], [0.63, 5.708, 15.739], [-4.876, 5.628, 15.755], [-0.495, 3.54, 15.764], [-3.715, 7.778, 15.765], [-2.11, 5.641, 16.606], [0.045, 10.001, 16.674], [-6.426, 7.836, 16.602], [-4.297, 12.113, 16.636], [-2.118, 8.377, 17.462], [-4.324, 4.04, 17.475], [2.205, 6.209, 17.461], [0.01, 1.877, 17.451], [-4.252, 9.422, 17.476], [-6.464, 5.082, 17.449], [0.074, 7.3, 17.441], [-2.115, 2.969, 17.478], [0.048, 4.576, 18.293], [2.207, 8.911, 18.29], [-4.282, 6.734, 18.304], [-2.129, 11.068, 18.281], [-6.98, 6.741, 19.164], [-4.821, 11.064, 19.187], [-2.67, 4.599, 19.184], [-0.488, 8.905, 19.184], [-5.907, 8.891, 19.183], [-8.086, 4.576, 19.175], [-1.569, 6.732, 19.166], [-3.745, 2.423, 19.203], [-5.37, 4.595, 20.024], [-3.198, 8.901, 20.009], [-1.048, 2.416, 20.023], [1.125, 6.729, 19.991], [-5.365, 7.289, 20.878], [-3.205, 11.611, 20.862], [-1.043, 5.112, 20.868], [1.105, 9.447, 20.891], [1.119, 4.003, 20.877], [3.279, 8.369, 20.864], [-3.184, 6.212, 20.872], [-1.031, 10.52, 20.874], [-3.209, 3.514, 21.762], [-1.016, 7.85, 21.744], [-7.556, 5.662, 21.755], [-5.376, 9.941, 21.731], [-1.614, 1.341, 22.618], [0.595, 5.639, 22.569], [-5.862, 3.515, 22.562], [-3.692, 7.876, 22.565], [-0.514, 3.462, 22.62], [1.632, 7.766, 22.541], [-4.827, 5.695, 22.602], [-2.644, 9.992, 22.585], [-4.302, 12.1, 23.389], [-6.461, 7.768, 23.489], [0.057, 10.056, 23.544], [-2.089, 5.691, 23.433]]}}], "notes_on_the_results": {"notes": ["in cells 1 and 2 the two interfaces together are rich in the semiconductor's anions, as the search could choose among a face's endings and add atoms; a real contact with fewer to draw on could have another barrier", "the search could add or remove atoms at the chemical potentials given, as if from a reservoir, and the interface energy includes what that gained; had the two crystals been their only source, with pure elements left over, the same cells would give 1.17 J/m², or less if those elements reacted in turn", "the calculated gap is 0.2 to 0.4 eV narrower than the measured one"]}, "run_times": ["structure search with the learned potential PET-MAD, 2 runs (176 to 177 atoms): 668 to 1,146 s each on 16 vCPUs (AMD EPYC, Intel Xeon).", "r²SCAN relaxation in our DFT code (177 atoms): 239 s on 60 vCPUs (AMD EPYC).", "r²SCAN single point in our DFT code (177 atoms): 2,015 s on 60 vCPUs (Intel Xeon).", "r²SCAN relaxation in our DFT code (176 atoms): 269 s on 16 vCPUs (AMD EPYC).", "r²SCAN single point in our DFT code (176 atoms): 267 s on 60 vCPUs (AMD EPYC)."]}